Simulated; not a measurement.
{"formula": "C18H20O4", "space_group": "P-1", "property": "Bader charges", "method": {"name": "r²SCAN+rVV10, with Bader's analysis of the density", "program": "our DFT code", "known_error": "In our tests on over 100 crystals, our DFT code's and VASP's mean charges of an element differed by 0.01 e in the median, and by about 0.3 e at most, in perchlorates, where our DFT code's match a calculation with all the electrons."}, "notes": ["Sites are numbered by element in the order of the structure's list, and are given only where an element's atoms differ by 0.05 e or more.", "A Bader charge is not an oxidation state: in a salt it's usually smaller, and in an alloy it also counts how the atoms share the space.", "Our own script averages the atoms' charges, and gives any maximum of the density on a bond between two like atoms of a non-metal or metalloid to those atoms.", "The remaining notes are on the crystal's structure and ground state.", "In a crystal of molecules, the gap in r²SCAN+rVV10 was typically 35 to 45% narrower than by G₀W₀ in our tests."], "structure": {"cell": {"a": 4.272, "b": 8.538, "c": 10.119, "alpha": 71.69, "beta": 86.37, "gamma": 84.4}, "sites": [["C", "2i", 0.0034, 0.2482, 0.0476], ["C", "2i", 0.0381, 0.7365, 0.1019], ["C", "2i", 0.1, 0.1709, 0.6971], ["C", "2i", 0.1307, 0.1549, 0.8373], ["C", "2i", 0.1017, 0.7009, 0.3824], ["C", "2i", 0.2434, 0.6102, 0.1826], ["C", "2i", 0.279, 0.0523, 0.6317], ["C", "2i", 0.2861, 0.7608, 0.7441], ["C", "2i", 0.2735, 0.5919, 0.3225], ["H", "2i", 0.1146, 0.3552, 0.0563], ["H", "2i", 0.1237, 0.6874, 0.4918], ["H", "2i", 0.1558, 0.1375, 0.0976], ["H", "2i", 0.1629, 0.6561, 0.7383], ["H", "2i", 0.2909, 0.0564, 0.8994], ["H", "2i", 0.2908, 0.108, 0.5187], ["H", "2i", 0.3809, 0.528, 0.1342], ["H", "2i", 0.4322, 0.4935, 0.3853], ["H", "2i", 0.5182, 0.0206, 0.67], ["H", "2i", 0.5327, 0.7512, 0.7078], ["O", "2i", 0.1218, 0.9024, 0.6585], ["O", "2i", 0.2995, 0.7584, 0.8828]], "relaxed_in": "r²SCAN+rVV10", "starting_structure": "a measured one from the Crystallography Open Database"}, "values": {"mean_charges_e": {"C": 0.2, "H": 0.04, "O": -1.12}, "charges_of_unlike_sites_e": {"C1": 0.49, "C2": -0.01, "C3": -0.01, "C4": -0.04, "C5": -0.05, "C6": -0.05, "C7": 0.47, "C8": 1.06, "C9": -0.04}, "mean_basin_volumes_Å3": {"C": 9.4, "H": 6.4, "O": 13.3}}, "ground_state": {"method": "r²SCAN+rVV10", "program": "our DFT code", "energy_above_hull_meV_per_atom": 207, "magnetic_order": "none"}, "notes_on_the_results": {"notes": ["The remaining notes are on the crystal's structure and ground state.", "Its volume ends 8% smaller than in the measured structure from which it began. The calculation leaves out thermal and zero-point expansion."]}, "run_times": {"this_property": ["Our DFT code, r²SCAN+rVV10 single point with Bader charges (42 atoms, 128 k-points): 23 s on 16 vCPUs (AMD EPYC)."]}}